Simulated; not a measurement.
{"material": "amorphous Y₀.₈Zr₀.₂O₁.₁₆N₀.₂₉ on 4H-SiC", "family": "amorphous insulators on GaN and silicon carbide", "design": {"channel": "4H-SiC", "host": "Y", "guest": "Zr", "share": 0.2, "nitrogen": 0.2}, "what": "one periodic stack of amorphous Y₀.₈Zr₀.₂O₁.₁₆N₀.₂₉ and 4H-SiC(0001), with two interfaces", "formula": "Y32Zr8C120H24N14O55Si120", "method": "Quenched from the melt with the learned potential PET-MAD, and partly relaxed in r²SCAN with the channel's inner planes held. The barriers use this stack's line-up, HSE06 edges for the channel, and dielectric-dependent PBE0 edges for the vibrating glass. The channel is two mirrored halves, whose backs are capped with hydrogen and face each other across a gap.", "check_against_measurements": {"summary": "Barriers for holes were compared with 18 photoemission values from three groups, mostly of simple oxides on GaN. A change of insulator within one group's values was 0.63 eV off, against 1.03 eV for predicting no change, but among the metal oxides alone it was hardly better than predicting no change. Barriers for electrons failed the same check (1.6 eV off, no better than no change), and oxynitrides, the interface's own dipole and the other properties are unchecked.", "properties": {"barrier for holes": {"bar": "missed, with an error in a change of 0.63 eV, where 0.5 was allowed and predicting no change gives 1.03", "least_change_taken_as_resolved": "0.65 eV"}}, "failed": {"barrier for electrons": "an error in a change of 1.63 eV, against a bar of 0.50 and 1.60 for predicting no change"}}, "known_limit": "Against 12 measured cases on GaN and SiC, ten of this method's conduction edges were within about 0.8 eV, as often high as low. MgO's was about 3 eV too low, and that of an oxide of Al and Ti 1.5 eV too high. So a change in the barrier for electrons between insulators was no better than predicting none.", "caveats": ["By our own rule, a cell is partly crystallised if its cations' strongest Bragg peak is over half a perfect crystal's. Glassy ones have 0.15 to 0.4 of it, and some lie between.", "The hybrid's gaps of these glasses can miss those of real films by about 2 eV either way. Silica's is 9.9 eV against a measured 8.9 (Afanas'ev and Stesmans, 2000), and MgO's barriers on GaN are 2.3 eV for holes and 0.1 for electrons, against a measured 1.2 and 2.8 (Supardan and colleagues, 2019)."], "quench_ps": 13.8, "partly_crystallised": false, "strongest_bragg_peak_of_the_cations": 0.391, "barriers_ev": {"electrons": -0.05, "holes": 0.906}, "r2scan_gap_at_one_k_point_ev": 0.947, "largest_force_left_ev_angstrom": 0.081, "structure_from_learned_potential": {"lattice_angstrom": [[9.228, 5.328, 0.0], [-9.228, 5.328, 0.0], [0.0, 0.0, 46.002]], "sites_fractional": [["Si", 0.0013, 0.5017, 0.5987], ["Si", 0.1698, 0.8411, 0.5952], ["Si", 0.0008, 0.0058, 0.596], ["Si", 0.1737, 0.3356, 0.5992], ["Si", 0.3332, 0.6752, 0.5958], ["Si", 0.3353, 0.1631, 0.5947], ["Si", 0.4964, 0.4984, 0.5958], ["Si", 0.6649, 0.8229, 0.5952], ["Si", 0.5122, 0.0046, 0.598], ["Si", 0.6656, 0.3444, 0.5954], ["Si", 0.8448, 0.6748, 0.5958], ["Si", 0.836, 0.1697, 0.5968], ["C", 0.164, 0.6692, 0.583], ["C", 0.3409, 0.9998, 0.582], ["C", 0.1689, 0.169, 0.5827], ["C", 0.3336, 0.5053, 0.5832], ["C", 0.5039, 0.8351, 0.5823], ["C", 0.4971, 0.3343, 0.5814], ["C", 0.6699, 0.6609, 0.5819], ["C", 0.8308, 0.9994, 0.5831], ["C", 0.6717, 0.1758, 0.5833], ["C", 0.8386, 0.5051, 0.583], ["C", 0.0038, 0.8412, 0.5817], ["C", 0.005, 0.3361, 0.5844], ["Si", 0.1657, 0.6666, 0.5414], ["Si", 0.335, 0.9996, 0.5411], ["Si", 0.1668, 0.1673, 0.5414], ["Si", 0.333, 0.5007, 0.5416], ["Si", 0.5005, 0.8338, 0.5412], ["Si", 0.4994, 0.3335, 0.5407], ["Si", 0.6671, 0.6652, 0.5409], ["Si", 0.8327, 0.0001, 0.5414], ["Si", 0.6673, 0.1682, 0.5416], ["Si", 0.8346, 0.5008, 0.5414], ["Si", 0.0005, 0.8348, 0.5408], ["Si", 0.0012, 0.3342, 0.5422], ["C", 0.1667, 0.5, 0.5274], ["C", 0.3333, 0.8333, 0.5274], ["C", 0.1667, 1.0, 0.5274], ["C", 0.3333, 0.3333, 0.5274], ["C", 0.5, 0.6667, 0.5274], ["C", 0.5, 0.1667, 0.5274], ["C", 0.6667, 0.5, 0.5274], ["C", 0.8333, 0.8333, 0.5274], ["C", 0.6667, 1.0, 0.5274], ["C", 0.8333, 0.3333, 0.5274], ["C", 0.0, 0.6667, 0.5274], ["C", 0.0, 0.1667, 0.5274], ["Si", 0.1667, 0.5, 0.4863], ["Si", 0.3333, 0.8333, 0.4863], ["Si", 0.1667, 1.0, 0.4863], ["Si", 0.3333, 0.3333, 0.4863], ["Si", 0.5, 0.6667, 0.4863], ["Si", 0.5, 0.1667, 0.4863], ["Si", 0.6667, 0.5, 0.4863], ["Si", 0.8333, 0.8333, 0.4863], ["Si", 0.6667, 1.0, 0.4863], ["Si", 0.8333, 0.3333, 0.4863], ["Si", 0.0, 0.6667, 0.4863], ["Si", 0.0, 0.1667, 0.4863], ["C", 0.1667, 0.6667, 0.4725], ["C", 0.3333, 0.0, 0.4725], ["C", 0.1667, 0.1667, 0.4725], ["C", 0.3333, 0.5, 0.4725], ["C", 0.5, 0.8333, 0.4725], ["C", 0.5, 0.3333, 0.4725], ["C", 0.6667, 0.6667, 0.4725], ["C", 0.8333, 0.0, 0.4725], ["C", 0.6667, 0.1667, 0.4725], ["C", 0.8333, 0.5, 0.4725], ["C", 0.0, 0.8333, 0.4725], ["C", 0.0, 0.3333, 0.4725], ["Si", 0.1667, 0.6667, 0.4315], ["Si", 0.3333, 0.0, 0.4315], ["Si", 0.1667, 0.1667, 0.4315], ["Si", 0.3333, 0.5, 0.4315], ["Si", 0.5, 0.8333, 0.4315], ["Si", 0.5, 0.3333, 0.4315], ["Si", 0.6667, 0.6667, 0.4315], ["Si", 0.8333, 0.0, 0.4315], ["Si", 0.6667, 0.1667, 0.4315], ["Si", 0.8333, 0.5, 0.4315], ["Si", 0.0, 0.8333, 0.4315], ["Si", 0.0, 0.3333, 0.4315], ["C", 1.0, 0.5, 0.418], ["C", 0.1667, 0.8333, 0.418], ["C", 0.0, 0.0, 0.418], ["C", 0.1667, 0.3333, 0.418], ["C", 0.3333, 0.6667, 0.418], ["C", 0.3333, 0.1667, 0.418], ["C", 0.5, 0.5, 0.418], ["C", 0.6667, 0.8333, 0.418], ["C", 0.5, 1.0, 0.418], ["C", 0.6667, 0.3333, 0.418], ["C", 0.8333, 0.6667, 0.418], ["C", 0.8333, 0.1667, 0.418], ["Si", 1.0, 0.5, 0.3768], ["Si", 0.1667, 0.8333, 0.3768], ["Si", 0.0, 0.0, 0.3768], ["Si", 0.1667, 0.3333, 0.3768], ["Si", 0.3333, 0.6667, 0.3768], ["Si", 0.3333, 0.1667, 0.3768], ["Si", 0.5, 0.5, 0.3768], ["Si", 0.6667, 0.8333, 0.3768], ["Si", 0.5, 1.0, 0.3768], ["Si", 0.6667, 0.3333, 0.3768], ["Si", 0.8333, 0.6667, 0.3768], ["Si", 0.8333, 0.1667, 0.3768], ["C", 0.1667, 0.6667, 0.3631], ["C", 0.3333, 0.0, 0.3631], ["C", 0.1667, 0.1667, 0.3631], ["C", 0.3333, 0.5, 0.3631], ["C", 0.5, 0.8333, 0.3631], ["C", 0.5, 0.3333, 0.3631], ["C", 0.6667, 0.6667, 0.3631], ["C", 0.8333, 0.0, 0.3631], ["C", 0.6667, 0.1667, 0.3631], ["C", 0.8333, 0.5, 0.3631], ["C", 0.0, 0.8333, 0.3631], ["C", 0.0, 0.3333, 0.3631], ["H", 0.1667, 0.6667, 0.3398], ["H", 0.3333, 0.0, 0.3398], ["H", 0.1667, 0.1667, 0.3398], ["H", 0.3333, 0.5, 0.3398], ["H", 0.5, 0.8333, 0.3398], ["H", 0.5, 0.3333, 0.3398], ["H", 0.6667, 0.6667, 0.3398], ["H", 0.8333, 0.0, 0.3398], ["H", 0.6667, 0.1667, 0.3398], ["H", 0.8333, 0.5, 0.3398], ["H", 0.0, 0.8333, 0.3398], ["H", 0.0, 0.3333, 0.3398], ["Si", 0.9988, 0.5045, 0.998], ["Si", 0.1614, 0.8338, 0.0003], ["Si", 0.9978, 0.0019, 0.9993], ["Si", 0.1687, 0.3385, 0.9996], ["Si", 0.3302, 0.6722, 0.9997], ["Si", 0.3334, 0.1684, 0.0019], ["Si", 0.5001, 0.5013, 0.0002], ["Si", 0.6576, 0.8295, 0.0004], ["Si", 0.5026, 0.0025, 0.0001], ["Si", 0.6649, 0.3322, 0.9972], ["Si", 0.8279, 0.6679, 0.9994], ["Si", 0.8348, 0.1709, 0.9998], ["C", 0.1628, 0.6682, 0.0137], ["C", 0.3317, 0.9996, 0.0135], ["C", 0.1645, 0.1691, 0.0135], ["C", 0.3334, 0.5039, 0.0133], ["C", 0.4962, 0.8344, 0.0147], ["C", 0.5009, 0.3348, 0.0137], ["C", 0.6646, 0.6669, 0.0145], ["C", 0.8302, 0.0004, 0.0129], ["C", 0.6683, 0.1699, 0.0138], ["C", 0.8312, 0.5014, 0.0123], ["C", 0.996, 0.8347, 0.0135], ["C", 0.0016, 0.3381, 0.0129], ["Si", 0.1657, 0.6666, 0.0545], ["Si", 0.3332, 0.9999, 0.0547], ["Si", 0.1665, 0.1672, 0.0547], ["Si", 0.3333, 0.5009, 0.0544], ["Si", 0.4993, 0.8334, 0.0549], ["Si", 0.5006, 0.3334, 0.0546], ["Si", 0.6665, 0.6666, 0.0549], ["Si", 0.8326, 0.0, 0.0543], ["Si", 0.6673, 0.1676, 0.0544], ["Si", 0.8329, 0.5, 0.0538], ["Si", 0.9989, 0.8332, 0.0545], ["Si", 0.0003, 0.3346, 0.0542], ["C", 0.1667, 0.5, 0.0683], ["C", 0.3333, 0.8333, 0.0683], ["C", 0.1667, 1.0, 0.0683], ["C", 0.3333, 0.3333, 0.0683], ["C", 0.5, 0.6667, 0.0683], ["C", 0.5, 0.1667, 0.0683], ["C", 0.6667, 0.5, 0.0683], ["C", 0.8333, 0.8333, 0.0683], ["C", 0.6667, 1.0, 0.0683], ["C", 0.8333, 0.3333, 0.0683], ["C", 0.0, 0.6667, 0.0683], ["C", 0.0, 0.1667, 0.0683], ["Si", 0.1667, 0.5, 0.1095], ["Si", 0.3333, 0.8333, 0.1095], ["Si", 0.1667, 1.0, 0.1095], ["Si", 0.3333, 0.3333, 0.1095], ["Si", 0.5, 0.6667, 0.1095], ["Si", 0.5, 0.1667, 0.1095], ["Si", 0.6667, 0.5, 0.1095], ["Si", 0.8333, 0.8333, 0.1095], ["Si", 0.6667, 1.0, 0.1095], ["Si", 0.8333, 0.3333, 0.1095], ["Si", 0.0, 0.6667, 0.1095], ["Si", 0.0, 0.1667, 0.1095], ["C", 0.1667, 0.6667, 0.1232], ["C", 0.3333, 0.0, 0.1232], ["C", 0.1667, 0.1667, 0.1232], ["C", 0.3333, 0.5, 0.1232], ["C", 0.5, 0.8333, 0.1232], ["C", 0.5, 0.3333, 0.1232], ["C", 0.6667, 0.6667, 0.1232], ["C", 0.8333, 0.0, 0.1232], ["C", 0.6667, 0.1667, 0.1232], ["C", 0.8333, 0.5, 0.1232], ["C", 0.0, 0.8333, 0.1232], ["C", 0.0, 0.3333, 0.1232], ["Si", 0.1667, 0.6667, 0.1642], ["Si", 0.3333, 0.0, 0.1642], ["Si", 0.1667, 0.1667, 0.1642], ["Si", 0.3333, 0.5, 0.1642], ["Si", 0.5, 0.8333, 0.1642], ["Si", 0.5, 0.3333, 0.1642], ["Si", 0.6667, 0.6667, 0.1642], ["Si", 0.8333, 0.0, 0.1642], ["Si", 0.6667, 0.1667, 0.1642], ["Si", 0.8333, 0.5, 0.1642], ["Si", 0.0, 0.8333, 0.1642], ["Si", 0.0, 0.3333, 0.1642], ["C", 1.0, 0.5, 0.1778], ["C", 0.1667, 0.8333, 0.1778], ["C", 0.0, 0.0, 0.1778], ["C", 0.1667, 0.3333, 0.1778], ["C", 0.3333, 0.6667, 0.1778], ["C", 0.3333, 0.1667, 0.1778], ["C", 0.5, 0.5, 0.1778], ["C", 0.6667, 0.8333, 0.1778], ["C", 0.5, 1.0, 0.1778], ["C", 0.6667, 0.3333, 0.1778], ["C", 0.8333, 0.6667, 0.1778], ["C", 0.8333, 0.1667, 0.1778], ["Si", 1.0, 0.5, 0.2189], ["Si", 0.1667, 0.8333, 0.2189], ["Si", 0.0, 0.0, 0.2189], ["Si", 0.1667, 0.3333, 0.2189], ["Si", 0.3333, 0.6667, 0.2189], ["Si", 0.3333, 0.1667, 0.2189], ["Si", 0.5, 0.5, 0.2189], ["Si", 0.6667, 0.8333, 0.2189], ["Si", 0.5, 1.0, 0.2189], ["Si", 0.6667, 0.3333, 0.2189], ["Si", 0.8333, 0.6667, 0.2189], ["Si", 0.8333, 0.1667, 0.2189], ["C", 0.1667, 0.6667, 0.2326], ["C", 0.3333, 0.0, 0.2326], ["C", 0.1667, 0.1667, 0.2326], ["C", 0.3333, 0.5, 0.2326], ["C", 0.5, 0.8333, 0.2326], ["C", 0.5, 0.3333, 0.2326], ["C", 0.6667, 0.6667, 0.2326], ["C", 0.8333, 0.0, 0.2326], ["C", 0.6667, 0.1667, 0.2326], ["C", 0.8333, 0.5, 0.2326], ["C", 0.0, 0.8333, 0.2326], ["C", 0.0, 0.3333, 0.2326], ["H", 0.1667, 0.6667, 0.2559], ["H", 0.3333, 0.0, 0.2559], ["H", 0.1667, 0.1667, 0.2559], ["H", 0.3333, 0.5, 0.2559], ["H", 0.5, 0.8333, 0.2559], ["H", 0.5, 0.3333, 0.2559], ["H", 0.6667, 0.6667, 0.2559], ["H", 0.8333, 0.0, 0.2559], ["H", 0.6667, 0.1667, 0.2559], ["H", 0.8333, 0.5, 0.2559], ["H", 0.0, 0.8333, 0.2559], ["H", 0.0, 0.3333, 0.2559], ["Zr", 0.028, 0.8788, 0.6616], ["O", 0.2992, 0.0524, 0.9137], ["O", 0.4659, 0.2614, 0.7544], ["Y", 0.5102, 0.6666, 0.7241], ["O", 0.093, 0.9162, 0.7433], ["O", 0.657, 0.7802, 0.6299], ["O", 0.1892, 0.1358, 0.7894], ["O", 0.151, 0.8296, 0.9648], ["O", 0.8334, 0.829, 0.6833], ["O", 0.3846, 0.5887, 0.859], ["Zr", 0.2682, 0.6848, 0.8734], ["Y", 0.2294, 0.1433, 0.7406], ["O", 0.7177, 0.6519, 0.7391], ["O", 0.7833, 0.1253, 0.6901], ["Y", 0.9798, 0.5408, 0.8057], ["O", 0.5043, 0.5001, 0.9652], ["Y", 0.9829, 0.3391, 0.7355], ["Y", 0.6795, 0.585, 0.6585], ["O", 0.3399, 0.1493, 0.6297], ["O", 0.9677, 0.5374, 0.7271], ["O", 0.4785, 0.1261, 0.6881], ["N", 0.1366, 0.7589, 0.7891], ["Y", 0.6492, 0.216, 0.7862], ["O", 0.3871, 0.3691, 0.9141], ["Y", 0.0123, 0.1985, 0.6643], ["Y", 0.8787, 0.8976, 0.7328], ["N", 0.3955, 0.8971, 0.858], ["O", 0.0706, 0.2073, 0.8437], ["N", 0.0852, 0.4198, 0.7847], ["Y", 0.0285, 0.3526, 0.9322], ["N", 0.4767, 0.8069, 0.6904], ["O", 0.7597, 0.0391, 0.9119], ["Y", 0.2524, 0.3594, 0.874], ["O", 0.2069, 0.504, 0.9053], ["O", 0.5746, 0.1297, 0.8971], ["Y", 0.676, 0.9221, 0.6625], ["O", 0.4698, 0.1407, 0.8183], ["N", 0.9515, 0.8374, 0.9045], ["Y", 0.0123, 0.196, 0.7984], ["O", 0.0758, 0.1922, 0.9058], ["Y", 0.4158, 0.5943, 0.9329], ["O", 0.4669, 0.4864, 0.6905], ["Y", 0.3222, 0.5384, 0.6605], ["O", 0.6381, 0.8087, 0.9659], ["Zr", 0.6639, 0.1536, 0.9392], ["Zr", 0.5893, 0.9567, 0.8806], ["Y", 0.407, 0.2997, 0.8036], ["O", 0.0225, 0.1541, 0.7425], ["O", 0.4419, 0.764, 0.8073], ["Y", 0.6234, 0.4592, 0.928], ["O", 0.1492, 0.7307, 0.9042], ["O", 0.4495, 0.7953, 0.907], ["Y", 0.3666, 0.2516, 0.6673], ["O", 0.6263, 0.6633, 0.9091], ["O", 0.0021, 0.5119, 0.9621], ["Y", 0.7036, 0.4342, 0.7336], ["O", 0.9954, 0.0097, 0.6324], ["O", 0.1648, 0.8573, 0.6309], ["O", 0.9952, 0.5026, 0.635], ["N", 0.1083, 0.7632, 0.6862], ["O", 0.8541, 0.8873, 0.7844], ["Y", 0.62, 0.6579, 0.8619], ["Y", 0.5851, 0.0312, 0.7225], ["Y", 0.6546, 0.909, 0.7885], ["O", 0.658, 0.3721, 0.6308], ["Zr", 0.9751, 0.6816, 0.9327], ["O", 0.4084, 0.3172, 0.8519], ["O", 0.7151, 0.8945, 0.8574], ["O", 0.7464, 0.2468, 0.741], ["O", 0.7685, 0.4618, 0.6842], ["O", 0.122, 0.9485, 0.8503], ["Y", 0.2167, 0.1652, 0.9371], ["O", 0.8392, 0.1677, 0.6331], ["Y", 0.3566, 0.9059, 0.8089], ["O", 0.507, 0.9901, 0.769], ["Y", 0.804, 0.8777, 0.9342], ["N", 0.5403, 0.0089, 0.6348], ["O", 0.1743, 0.3401, 0.9636], ["Y", 0.347, 0.8841, 0.6614], ["N", 0.5124, 0.0062, 0.9636], ["Zr", 0.9637, 0.7045, 0.8701], ["O", 0.082, 0.6124, 0.8496], ["O", 0.3263, 0.6945, 0.6315], ["Y", 0.0484, 0.9, 0.8042], ["Y", 0.6803, 0.2219, 0.6582], ["O", 0.1484, 0.0945, 0.6858], ["O", 0.3246, 0.6807, 0.9646], ["Y", 0.3274, 0.8805, 0.9339], ["Y", 0.1507, 0.7431, 0.7391], ["O", 0.0026, 0.0087, 0.9639], ["O", 0.669, 0.8894, 0.741], ["N", 0.7585, 0.4575, 0.7844], ["N", 0.8285, 0.6899, 0.8361], ["Zr", 0.3115, 0.5782, 0.7857], ["O", 0.8723, 0.6965, 0.6324], ["N", 0.8415, 0.5403, 0.9031], ["O", 0.4841, 0.49, 0.6323], ["N", 0.4681, 0.526, 0.7873], ["Y", 0.7119, 0.6308, 0.7887], ["Y", 0.3744, 0.0997, 0.8685], ["O", 0.8236, 0.6729, 0.9633], ["O", 0.7807, 0.127, 0.8032], ["O", 0.8454, 0.1843, 0.964], ["O", 0.0906, 0.4235, 0.6894], ["Zr", 0.9903, 0.5481, 0.6786], ["Y", 0.9627, 0.0157, 0.872], ["N", 0.6607, 0.3233, 0.9604], ["O", 0.3147, 0.6475, 0.7453], ["N", 0.1888, 0.3356, 0.6367]]}, "structure_after_r2scan": {"lattice_angstrom": [[9.228, 5.328, 0.0], [-9.228, 5.328, 0.0], [0.0, 0.0, 46.002]], "sites_fractional": [["Si", 0.0, 0.4985, 0.5982], ["Si", 0.1691, 0.8382, 0.5949], ["Si", 0.0004, 0.0019, 0.5957], ["Si", 0.172, 0.3322, 0.5982], ["Si", 0.3326, 0.6709, 0.5952], ["Si", 0.3356, 0.1623, 0.5948], ["Si", 0.4969, 0.4975, 0.5951], ["Si", 0.6652, 0.8221, 0.5945], ["Si", 0.5103, 0.9997, 0.5978], ["Si", 0.6649, 0.341, 0.5952], ["Si", 0.8428, 0.6714, 0.5952], ["Si", 0.8359, 0.1667, 0.5962], ["C", 0.1637, 0.6668, 0.5828], ["C", 0.3399, 0.9982, 0.582], ["C", 0.1685, 0.1658, 0.5825], ["C", 0.3331, 0.5024, 0.5826], ["C", 0.5028, 0.832, 0.5818], ["C", 0.4974, 0.3327, 0.5812], ["C", 0.6698, 0.6599, 0.5813], ["C", 0.8315, 0.9976, 0.5826], ["C", 0.6707, 0.1725, 0.5833], ["C", 0.8372, 0.5021, 0.5827], ["C", 0.0032, 0.838, 0.5815], ["C", 0.0037, 0.3337, 0.5838], ["Si", 0.1655, 0.6662, 0.5414], ["Si", 0.3349, 0.9993, 0.5412], ["Si", 0.1667, 0.1666, 0.5414], ["Si", 0.3329, 0.5002, 0.5413], ["Si", 0.5002, 0.8332, 0.5411], ["Si", 0.4994, 0.3332, 0.5407], ["Si", 0.6671, 0.6648, 0.5407], ["Si", 0.833, 0.9997, 0.5412], ["Si", 0.6672, 0.1677, 0.5416], ["Si", 0.8343, 0.5003, 0.5413], ["Si", 0.0005, 0.8343, 0.5407], ["Si", 0.0009, 0.3337, 0.5419], ["C", 0.1667, 0.5, 0.5274], ["C", 0.3333, 0.8333, 0.5274], ["C", 0.1667, 1.0, 0.5274], ["C", 0.3333, 0.3333, 0.5274], ["C", 0.5, 0.6667, 0.5274], ["C", 0.5, 0.1667, 0.5274], ["C", 0.6667, 0.5, 0.5274], ["C", 0.8333, 0.8333, 0.5274], ["C", 0.6667, 1.0, 0.5274], ["C", 0.8333, 0.3333, 0.5274], ["C", 0.0, 0.6667, 0.5274], ["C", 0.0, 0.1667, 0.5274], ["Si", 0.1667, 0.5, 0.4863], ["Si", 0.3333, 0.8333, 0.4863], ["Si", 0.1667, 1.0, 0.4863], ["Si", 0.3333, 0.3333, 0.4863], ["Si", 0.5, 0.6667, 0.4863], ["Si", 0.5, 0.1667, 0.4863], ["Si", 0.6667, 0.5, 0.4863], ["Si", 0.8333, 0.8333, 0.4863], ["Si", 0.6667, 1.0, 0.4863], ["Si", 0.8333, 0.3333, 0.4863], ["Si", 0.0, 0.6667, 0.4863], ["Si", 0.0, 0.1667, 0.4863], ["C", 0.1667, 0.6667, 0.4725], ["C", 0.3333, 0.0, 0.4725], ["C", 0.1667, 0.1667, 0.4725], ["C", 0.3333, 0.5, 0.4725], ["C", 0.5, 0.8333, 0.4725], ["C", 0.5, 0.3333, 0.4725], ["C", 0.6667, 0.6667, 0.4725], ["C", 0.8333, 0.0, 0.4725], ["C", 0.6667, 0.1667, 0.4725], ["C", 0.8333, 0.5, 0.4725], ["C", 0.0, 0.8333, 0.4725], ["C", 0.0, 0.3333, 0.4725], ["Si", 0.1667, 0.6667, 0.4315], ["Si", 0.3333, 0.0, 0.4315], ["Si", 0.1667, 0.1667, 0.4315], ["Si", 0.3333, 0.5, 0.4315], ["Si", 0.5, 0.8333, 0.4315], ["Si", 0.5, 0.3333, 0.4315], ["Si", 0.6667, 0.6667, 0.4315], ["Si", 0.8333, 0.0, 0.4315], ["Si", 0.6667, 0.1667, 0.4315], ["Si", 0.8333, 0.5, 0.4315], ["Si", 0.0, 0.8333, 0.4315], ["Si", 0.0, 0.3333, 0.4315], ["C", 1.0, 0.5, 0.418], ["C", 0.1667, 0.8333, 0.418], ["C", 0.0, 0.0, 0.418], ["C", 0.1667, 0.3333, 0.418], ["C", 0.3333, 0.6667, 0.418], ["C", 0.3333, 0.1667, 0.418], ["C", 0.5, 0.5, 0.418], ["C", 0.6667, 0.8333, 0.418], ["C", 0.5, 1.0, 0.418], ["C", 0.6667, 0.3333, 0.418], ["C", 0.8333, 0.6667, 0.418], ["C", 0.8333, 0.1667, 0.418], ["Si", 1.0, 0.5, 0.3768], ["Si", 0.1667, 0.8333, 0.3768], ["Si", 0.0, 0.0, 0.3768], ["Si", 0.1667, 0.3333, 0.3768], ["Si", 0.3333, 0.6667, 0.3768], ["Si", 0.3333, 0.1667, 0.3768], ["Si", 0.5, 0.5, 0.3768], ["Si", 0.6667, 0.8333, 0.3768], ["Si", 0.5, 1.0, 0.3768], ["Si", 0.6667, 0.3333, 0.3768], ["Si", 0.8333, 0.6667, 0.3768], ["Si", 0.8333, 0.1667, 0.3768], ["C", 0.1667, 0.6667, 0.3631], ["C", 0.3333, 0.0, 0.3631], ["C", 0.1667, 0.1667, 0.3631], ["C", 0.3333, 0.5, 0.3631], ["C", 0.5, 0.8333, 0.3631], ["C", 0.5, 0.3333, 0.3631], ["C", 0.6667, 0.6667, 0.3631], ["C", 0.8333, 0.0, 0.3631], ["C", 0.6667, 0.1667, 0.3631], ["C", 0.8333, 0.5, 0.3631], ["C", 0.0, 0.8333, 0.3631], ["C", 0.0, 0.3333, 0.3631], ["H", 0.1667, 0.6667, 0.3398], ["H", 0.3333, 0.0, 0.3398], ["H", 0.1667, 0.1667, 0.3398], ["H", 0.3333, 0.5, 0.3398], ["H", 0.5, 0.8333, 0.3398], ["H", 0.5, 0.3333, 0.3398], ["H", 0.6667, 0.6667, 0.3398], ["H", 0.8333, 0.0, 0.3398], ["H", 0.6667, 0.1667, 0.3398], ["H", 0.8333, 0.5, 0.3398], ["H", 0.0, 0.8333, 0.3398], ["H", 0.0, 0.3333, 0.3398], ["Si", 0.9981, 0.5016, 0.9978], ["Si", 0.1581, 0.8294, 0.9998], ["Si", 0.9944, 0.9966, 0.999], ["Si", 0.1682, 0.3379, 0.9989], ["Si", 0.3294, 0.6702, 0.9994], ["Si", 0.3342, 0.1665, 0.0083], ["Si", 0.499, 0.5006, 0.0002], ["Si", 0.6569, 0.8272, 0.0002], ["Si", 0.5023, 0.9994, 0.9998], ["Si", 0.6651, 0.3292, 0.9971], ["Si", 0.8268, 0.6648, 0.9992], ["Si", 0.8336, 0.1679, 0.9998], ["C", 0.1622, 0.6663, 0.0135], ["C", 0.3303, 0.9969, 0.0132], ["C", 0.1648, 0.1667, 0.0124], ["C", 0.3324, 0.5021, 0.013], ["C", 0.4955, 0.8324, 0.0145], ["C", 0.501, 0.3338, 0.0137], ["C", 0.664, 0.6647, 0.0143], ["C", 0.8297, 0.9984, 0.0128], ["C", 0.6671, 0.1671, 0.0137], ["C", 0.8304, 0.4988, 0.012], ["C", 0.9948, 0.8321, 0.0134], ["C", 0.001, 0.3354, 0.0126], ["Si", 0.1651, 0.6659, 0.0543], ["Si", 0.333, 0.9986, 0.0554], ["Si", 0.1657, 0.1667, 0.0553], ["Si", 0.3331, 0.5012, 0.0543], ["Si", 0.4995, 0.8331, 0.0548], ["Si", 0.5015, 0.3342, 0.0554], ["Si", 0.6663, 0.6665, 0.0547], ["Si", 0.8319, 0.999, 0.0541], ["Si", 0.6675, 0.1669, 0.0544], ["Si", 0.8331, 0.4995, 0.0536], ["Si", 0.998, 0.8321, 0.0544], ["Si", 0.0004, 0.3347, 0.0541], ["C", 0.1667, 0.5, 0.0683], ["C", 0.3333, 0.8333, 0.0683], ["C", 0.1667, 1.0, 0.0683], ["C", 0.3333, 0.3333, 0.0683], ["C", 0.5, 0.6667, 0.0683], ["C", 0.5, 0.1667, 0.0683], ["C", 0.6667, 0.5, 0.0683], ["C", 0.8333, 0.8333, 0.0683], ["C", 0.6667, 1.0, 0.0683], ["C", 0.8333, 0.3333, 0.0683], ["C", 0.0, 0.6667, 0.0683], ["C", 0.0, 0.1667, 0.0683], ["Si", 0.1667, 0.5, 0.1095], ["Si", 0.3333, 0.8333, 0.1095], ["Si", 0.1667, 1.0, 0.1095], ["Si", 0.3333, 0.3333, 0.1095], ["Si", 0.5, 0.6667, 0.1095], ["Si", 0.5, 0.1667, 0.1095], ["Si", 0.6667, 0.5, 0.1095], ["Si", 0.8333, 0.8333, 0.1095], ["Si", 0.6667, 1.0, 0.1095], ["Si", 0.8333, 0.3333, 0.1095], ["Si", 0.0, 0.6667, 0.1095], ["Si", 0.0, 0.1667, 0.1095], ["C", 0.1667, 0.6667, 0.1232], ["C", 0.3333, 0.0, 0.1232], ["C", 0.1667, 0.1667, 0.1232], ["C", 0.3333, 0.5, 0.1232], ["C", 0.5, 0.8333, 0.1232], ["C", 0.5, 0.3333, 0.1232], ["C", 0.6667, 0.6667, 0.1232], ["C", 0.8333, 0.0, 0.1232], ["C", 0.6667, 0.1667, 0.1232], ["C", 0.8333, 0.5, 0.1232], ["C", 0.0, 0.8333, 0.1232], ["C", 0.0, 0.3333, 0.1232], ["Si", 0.1667, 0.6667, 0.1642], ["Si", 0.3333, 0.0, 0.1642], ["Si", 0.1667, 0.1667, 0.1642], ["Si", 0.3333, 0.5, 0.1642], ["Si", 0.5, 0.8333, 0.1642], ["Si", 0.5, 0.3333, 0.1642], ["Si", 0.6667, 0.6667, 0.1642], ["Si", 0.8333, 0.0, 0.1642], ["Si", 0.6667, 0.1667, 0.1642], ["Si", 0.8333, 0.5, 0.1642], ["Si", 0.0, 0.8333, 0.1642], ["Si", 0.0, 0.3333, 0.1642], ["C", 1.0, 0.5, 0.1778], ["C", 0.1667, 0.8333, 0.1778], ["C", 0.0, 0.0, 0.1778], ["C", 0.1667, 0.3333, 0.1778], ["C", 0.3333, 0.6667, 0.1778], ["C", 0.3333, 0.1667, 0.1778], ["C", 0.5, 0.5, 0.1778], ["C", 0.6667, 0.8333, 0.1778], ["C", 0.5, 1.0, 0.1778], ["C", 0.6667, 0.3333, 0.1778], ["C", 0.8333, 0.6667, 0.1778], ["C", 0.8333, 0.1667, 0.1778], ["Si", 1.0, 0.5, 0.2189], ["Si", 0.1667, 0.8333, 0.2189], ["Si", 0.0, 0.0, 0.2189], ["Si", 0.1667, 0.3333, 0.2189], ["Si", 0.3333, 0.6667, 0.2189], ["Si", 0.3333, 0.1667, 0.2189], ["Si", 0.5, 0.5, 0.2189], ["Si", 0.6667, 0.8333, 0.2189], ["Si", 0.5, 1.0, 0.2189], ["Si", 0.6667, 0.3333, 0.2189], ["Si", 0.8333, 0.6667, 0.2189], ["Si", 0.8333, 0.1667, 0.2189], ["C", 0.1667, 0.6667, 0.2326], ["C", 0.3333, 0.0, 0.2326], ["C", 0.1667, 0.1667, 0.2326], ["C", 0.3333, 0.5, 0.2326], ["C", 0.5, 0.8333, 0.2326], ["C", 0.5, 0.3333, 0.2326], ["C", 0.6667, 0.6667, 0.2326], ["C", 0.8333, 0.0, 0.2326], ["C", 0.6667, 0.1667, 0.2326], ["C", 0.8333, 0.5, 0.2326], ["C", 0.0, 0.8333, 0.2326], ["C", 0.0, 0.3333, 0.2326], ["H", 0.1667, 0.6667, 0.2559], ["H", 0.3333, 0.0, 0.2559], ["H", 0.1667, 0.1667, 0.2559], ["H", 0.3333, 0.5, 0.2559], ["H", 0.5, 0.8333, 0.2559], ["H", 0.5, 0.3333, 0.2559], ["H", 0.6667, 0.6667, 0.2559], ["H", 0.8333, 0.0, 0.2559], ["H", 0.6667, 0.1667, 0.2559], ["H", 0.8333, 0.5, 0.2559], ["H", 0.0, 0.8333, 0.2559], ["H", 0.0, 0.3333, 0.2559], ["Zr", 0.0239, 0.8646, 0.6612], ["O", 0.2843, 0.0365, 0.9131], ["O", 0.4513, 0.228, 0.7549], ["Y", 0.5015, 0.6437, 0.7239], ["O", 0.0819, 0.8899, 0.7436], ["O", 0.6593, 0.7819, 0.6288], ["O", 0.1712, 0.1054, 0.7889], ["O", 0.1488, 0.828, 0.9644], ["O", 0.8264, 0.8105, 0.683], ["O", 0.3806, 0.5731, 0.8593], ["Zr", 0.262, 0.6688, 0.8738], ["Y", 0.2168, 0.1172, 0.7408], ["O", 0.7067, 0.63, 0.7393], ["O", 0.7804, 0.1153, 0.6897], ["Y", 0.9706, 0.5128, 0.8056], ["O", 0.4989, 0.49, 0.9652], ["Y", 0.966, 0.309, 0.7339], ["Y", 0.6774, 0.5693, 0.6581], ["O", 0.3435, 0.1517, 0.6297], ["O", 0.957, 0.5135, 0.727], ["O", 0.4728, 0.1051, 0.6877], ["N", 0.1274, 0.7298, 0.7886], ["Y", 0.631, 0.1947, 0.7849], ["O", 0.3797, 0.3562, 0.9138], ["Y", 0.012, 0.1873, 0.6629], ["Y", 0.8681, 0.8714, 0.7328], ["N", 0.3912, 0.8797, 0.8579], ["O", 0.0646, 0.1908, 0.8425], ["N", 0.0757, 0.3956, 0.783], ["Y", 0.0207, 0.343, 0.9322], ["N", 0.4714, 0.7838, 0.6889], ["O", 0.753, 0.0314, 0.9126], ["Y", 0.2445, 0.344, 0.8734], ["O", 0.1988, 0.4884, 0.9051], ["O", 0.5625, 0.114, 0.8979], ["Y", 0.6764, 0.9081, 0.6634], ["O", 0.4533, 0.1151, 0.8176], ["N", 0.9414, 0.8202, 0.9032], ["Y", 0.9996, 0.1722, 0.7974], ["O", 0.0688, 0.1761, 0.905], ["Y", 0.4063, 0.5803, 0.9332], ["O", 0.4623, 0.4663, 0.6899], ["Y", 0.3237, 0.5265, 0.6595], ["O", 0.6364, 0.8057, 0.9657], ["Zr", 0.6572, 0.1444, 0.9394], ["Zr", 0.5838, 0.9441, 0.8814], ["Y", 0.3843, 0.2692, 0.8036], ["O", 0.0102, 0.1281, 0.7421], ["O", 0.4361, 0.7407, 0.806], ["Y", 0.6153, 0.4479, 0.9281], ["O", 0.143, 0.716, 0.9042], ["O", 0.4429, 0.7802, 0.907], ["Y", 0.367, 0.2325, 0.6696], ["O", 0.6199, 0.6511, 0.9104], ["O", 0.0003, 0.505, 0.9618], ["Y", 0.7038, 0.4195, 0.7332], ["O", 0.9944, 0.001, 0.6321], ["O", 0.1652, 0.8533, 0.6307], ["O", 0.9913, 0.4954, 0.6345], ["N", 0.1022, 0.7439, 0.6856], ["O", 0.8385, 0.8586, 0.7838], ["Y", 0.6176, 0.6488, 0.8634], ["Y", 0.5747, 0.0119, 0.7219], ["Y", 0.6444, 0.8903, 0.7866], ["O", 0.6578, 0.3645, 0.6307], ["Zr", 0.9679, 0.6697, 0.9321], ["O", 0.3897, 0.2892, 0.8513], ["O", 0.7116, 0.8832, 0.8586], ["O", 0.7323, 0.2244, 0.7401], ["O", 0.7628, 0.4446, 0.6838], ["O", 0.1112, 0.9247, 0.8489], ["Y", 0.2052, 0.1527, 0.9358], ["O", 0.8391, 0.1621, 0.6324], ["Y", 0.3463, 0.8799, 0.8088], ["O", 0.4939, 0.9658, 0.768], ["Y", 0.7998, 0.8672, 0.934], ["N", 0.5362, 0.9986, 0.6345], ["O", 0.1734, 0.3348, 0.9629], ["Y", 0.3434, 0.8654, 0.6609], ["N", 0.5034, 0.9992, 0.9633], ["Zr", 0.9536, 0.6832, 0.8695], ["O", 0.0764, 0.5934, 0.8494], ["O", 0.3241, 0.6828, 0.6309], ["Y", 0.034, 0.8696, 0.803], ["Y", 0.6771, 0.2073, 0.6573], ["O", 0.1455, 0.0767, 0.6856], ["O", 0.3214, 0.6754, 0.9642], ["Y", 0.3212, 0.8686, 0.9337], ["Y", 0.1422, 0.718, 0.7389], ["O", 0.9995, 0.0036, 0.9635], ["O", 0.6611, 0.8704, 0.7392], ["N", 0.7539, 0.4391, 0.7833], ["N", 0.8155, 0.6668, 0.8362], ["Zr", 0.2996, 0.5544, 0.7844], ["O", 0.8677, 0.6899, 0.6317], ["N", 0.8359, 0.5233, 0.903], ["O", 0.4865, 0.4916, 0.6313], ["N", 0.4475, 0.4917, 0.7835], ["Y", 0.6938, 0.6018, 0.7894], ["Y", 0.3625, 0.0784, 0.868], ["O", 0.8217, 0.6687, 0.963], ["O", 0.7696, 0.1089, 0.8005], ["O", 0.8414, 0.1795, 0.9639], ["O", 0.0835, 0.4042, 0.689], ["Zr", 0.985, 0.5285, 0.6783], ["Y", 0.9592, 0.9978, 0.8708], ["N", 0.6558, 0.316, 0.9603], ["O", 0.307, 0.6289, 0.7445], ["N", 0.183, 0.33, 0.6354]]}, "definitions": "The barrier for holes is the channel's valence edge less the insulator's, and that for electrons is the insulator's conduction edge less the channel's. By our own rule, the glass's valence edge passes over one filled level for every 20 anions, which in oxides usually puts it 0.2 to 0.7 eV under the highest, and with nitrogen can put it further. Its conduction edge passes over up to as many empty levels that are spread over fewer than ten atoms.", "run_times": ["r²SCAN and HSE06 on the channel's crystal (8 atoms): 8 s on 16 vCPUs (Intel Xeon).", "melt, quench and vibrations of the glass with PET-MAD, 6 runs (98 atoms): 1,208 to 3,097 s each on 4 vCPUs (AMD EPYC).", "r²SCAN relaxation of the glass in the DFT code, 6 runs (98 atoms): 235 to 694 s each on 16 vCPUs (Intel Xeon).", "levels of the glass in the DFT code, once with HSE06 and twice with dielectric-dependent PBE0, 6 runs (98 atoms): 285 to 454 s each on 16 vCPUs (AMD EPYC, Intel Xeon).", "melt and quench of the insulator on the channel with PET-MAD, 10 runs (277 atoms): 900 to 1,096 s each on 16 vCPUs (AMD EPYC, Intel Xeon).", "r²SCAN relaxation of the stack in the DFT code, 10 runs (373 atoms): 287 to 965 s each on 16 vCPUs (Intel Xeon)."]}